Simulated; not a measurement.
{"formula": "TaNb3Mn8", "space_group": "P1", "property": "Bader charges", "method": {"name": "r²SCAN, with Bader's analysis of the density", "program": "our DFT code", "known_error": "In our tests on over 100 crystals, our DFT code's and VASP's mean charges of an element differed by 0.01 e in the median, and by about 0.3 e at most, in perchlorates, where our DFT code's match a calculation with all the electrons."}, "notes": ["Sites are numbered by element in the order of the structure's list, and are given only where an element's atoms differ by 0.05 e or more.", "A Bader charge is not an oxidation state: in a salt it's usually smaller, and in an alloy it also counts how the atoms share the space.", "Our own script averages the atoms' charges, and gives any maximum of the density on a bond between two like atoms of a non-metal or metalloid to those atoms.", "Electrons between the atoms, as in an electride, count as an atom's unless the density has a maximum there.", "The values leave out spin–orbit coupling.", "The remaining notes are on the crystal's structure and ground state.", "r²SCAN can give a metal moments that are too large, or that the real one lacks, and can choose the wrong order."], "caution": "The crystal's structure or ground state is in some doubt; see the notes after the results.", "structure": {"cell": {"a": 5.002, "b": 5.005, "c": 8.041, "alpha": 89.98, "beta": 89.96, "gamma": 60.05}, "sites": [["Ta", "1a", 0, 0, 0], ["Nb", "1a", 0.0006, 0.0004, 0.6308], ["Nb", "1a", 0.6673, 0.6672, 0.5003], ["Nb", "1a", 0.6675, 0.6668, 0.1298], ["Mn", "1a", 0.1453, 0.1396, 0.3149], ["Mn", "1a", 0.1504, 0.6574, 0.3147], ["Mn", "1a", 0.3312, 0.3339, 0.065], ["Mn", "1a", 0.3335, 0.3339, 0.5651], ["Mn", "1a", 0.4743, 0.0099, 0.8159], ["Mn", "1a", 0.48, 0.5128, 0.8165], ["Mn", "1a", 0.6592, 0.1544, 0.314], ["Mn", "1a", 0.952, 0.5271, 0.8158]], "relaxed_in": "r²SCAN", "starting_structure": "a calculated one from the Open Quantum Materials Database"}, "values": {"mean_charges_e": {"Ta": 0.55, "Nb": 0.67, "Mn": -0.32}, "charges_of_unlike_sites_e": {"Mn1": -0.34, "Mn2": -0.33, "Mn3": -0.28, "Mn4": -0.3, "Mn5": -0.33, "Mn6": -0.32, "Mn7": -0.33, "Mn8": -0.32}, "mean_basin_volumes_Å3": {"Ta": 17.0, "Nb": 16.0, "Mn": 13.7}}, "ground_state": {"method": "r²SCAN", "program": "our DFT code", "energy_above_hull_meV_per_atom": 28, "magnetic_order": "ferrimagnetic", "kind_of_order_is_decided_in_this_method": false}, "notes_on_the_results": {"notes": ["The remaining notes are on the crystal's structure and ground state.", "The crystal's relaxation began in space group P3m1 with 12 atoms in the primitive cell, and didn't keep that symmetry.", "The magnetic order is undecided, since the runs disagree on how the lowest states rank.", "Against the structure on which the magnetic orders were first compared, the lowest one's relaxation strains the crystal by up to 2.0% and shifts atoms by up to 0.14 Å."]}, "run_times": {"this_property": ["Our DFT code, r²SCAN single point with Bader charges (12 atoms, 700 k-points, spin-polarised): 3.8 min on 16 vCPUs (AMD EPYC)."]}}